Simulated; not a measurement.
{"formula": "BaSr2CaCl8", "space_group": "Pmmm", "property": "refractive index and optical absorption", "method": {"name": "r²SCAN+rVV10 by independent particles, moved to HSE06's gap, without excitons, local fields, phonons or spin–orbit coupling", "program": "dft", "known_error": "In our tests on 54 crystals with direct gaps over 1.2 eV, it missed the refractive index measured below the gap by 3% on average, while Abbe numbers were about a quarter too high, and absorption near the edge was often only half the measured."}, "notes": ["The onsets rest on HSE06's gap, which is too narrow in such halides, and leave out excitons, which lower a real edge and so take back part of that error. In our tests on five, that gap lay from 1.5 eV under the measured edge of absorption to 0.3 above it.", "Coordinates of k are in the reciprocal axes of the conventional cell.", "The remaining notes are on the crystal's structure and ground state.", "The gap of a halide in r²SCAN+rVV10 is typically 25 to 35% too narrow, by our tests."], "structure": {"cell": {"a": 4.969, "b": 6.973, "c": 9.771}, "sites": [["Ba", "1a", 0, 0, 0], ["Sr", "2t", 0.5, 0.5, 0.2593], ["Ca", "1c", 0, 0, 0.5], ["Cl", "2o", 0.5, 0.2627, 0], ["Cl", "2p", 0.5, 0.237, 0.5], ["Cl", "4u", 0, 0.2515, 0.2655]], "relaxed_in": "r²SCAN+rVV10", "starting_structure": "a calculated one from the Alexandria database"}, "values": {"refractive_index_at_long_wavelengths": 1.71, "electronic_permittivity": 2.91, "refractive_index_at_589_nm": 1.73, "birefringence_at_long_wavelengths": 0.002, "birefringence_at_589_nm": 0.002, "abbe_number": 49, "onset_of_direct_absorption_at_1_per_μm_eV": 7.12, "onset_above_band_gap_eV": 0.53, "onset_of_direct_absorption_at_10_per_μm_eV": 7.46, "direct_absorption_at_589_nm_per_μm": 0, "efficiency_of_an_ideal_solar_cell_0.5_μm_thick_by_direct_absorption_percent": 0.0}, "ground_state": {"method": "r²SCAN+rVV10", "program": "dft", "energy_above_hull_meV_per_atom": 32, "magnetic_order": "none"}, "notes_on_the_results": {"notes": ["Every transition is moved up by 0.96 eV, which makes the least direct gap 6.59 eV, as in HSE06. That is also its band gap.", "The transition across r²SCAN+rVV10's least direct gap, at the zone-boundary point k = (0.5, 0, 0), is forbidden or nearly so: its Kane energy 2|p|²/m is under 0.01 eV. The first transition at that point whose mean Kane energy is 1 eV or more lies 1.39 eV higher.", "Direct absorption that is under 1 per μm, but can still matter in a thick piece, begins at the least direct gap of 6.59 eV.", "Some polarisation reaches 1 per μm at 7.03 eV, and at 7.18 eV all of them do, a spread of 0.15 eV. By axis, it is first reached at 7.14 eV along a, 7.03 eV along b and 7.18 eV along c.", "Up to 14 eV, the mean ε₂, smoothed by 0.1 eV, has peaks of 6.1 at 9.0 eV and 2.7 at 13.6 eV.", "The remaining notes are on the crystal's structure and ground state.", "The crystal's relaxation began in space group P2/m with 12 atoms in the primitive cell, and ended within 0.03 Å of the higher symmetry of space group Pmmm."]}, "run_times": {"this_property": ["HSE06 single point with band energies (12 atoms, 16 k-points, bands at 4 k-points): 13 s on 16 vCPUs (Intel Xeon).", "r²SCAN+rVV10 single point with independent-particle optics, 2 runs (12 atoms, 48 k-points): 40 s (1 k-point for the optics, 58 empty bands) and 8.4 min (86 empty bands, k·p interpolation between the k-points) on 4 vCPUs (Intel Xeon).", "Together these used 40 vCPU-minutes."]}}